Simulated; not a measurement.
{"title": "A matched pair for the selective deposition of Si₃N₄: SiH₂I₂, with BuSH as the inhibitor, on W(110) and on Si₃N₄", "precursor": "SiH₂I₂ [diiodosilane]", "inhibitor": "BuSH [butanethiol]", "co-reactant": "NH₃ [ammonia]", "series": ["Selective deposition: each precursor, after BuSH [butanethiol], on two surfaces. The first is bare W(110), and the second is amorphous Si₃N₄ with 4.3 NH₂ and 4.3 NH per nm²"], "method": "Plane-wave PAW DFT, on periodic slabs. Learned potentials quenched any glass and proposed the poses and paths, and r²SCAN+rVV10 refined the lowest, so it gives the structures, bond lengths and charges. The other functionals' energies are single points on those structures, with hybrids only where the slab has a gap. A lower pose or path may exist, and only a few sorts of first reaction were searched. On a layer those were up to three sorts at what is left of the surface, and one attack on the inhibitor.", "known_errors": "Such calculations failed our test of whether they predict a measured selectivity. A kinetic rule, which we fixed beforehand, turned their energies into a call of growth on one surface, on the other, or with no selectivity. It was right for 22 of 50 published cases (44%), where always saying “no selectivity” is right for 25. Of the 25 selective cases it got 6 and had 3 backwards, and it called 9 of the other 25 selective. Where all the functionals agreed it was right for 19 of 38. On 24 further cases it got 11, as does that same guess. This tests the slabs, the energies and that rule together, and says nothing of any one energy's accuracy. The simpler comparisons of rates that are given here weren't tested themselves, and neither they nor the methods' agreement should be read as a forecast of whether or where a film grows. Each surface is one small, ideal patch, which is taken to stay as it is. A rate is that of the most reactive site that was found, however scarce, so a face with few such sites can seem as reactive as one with many. Steps, grain boundaries, dirt, later reactions, the precursor's decomposition in the gas and the growth of nuclei are left out, so a ratio of first steps' rates isn't a film's selectivity. This method's transition states missed our check against measurements: r²SCAN+rVV10 put 18 of 19, mostly of small molecules on silicon and metals, lower against the gas than experiments do, and was off by 0.38 eV on average (76% of their mean size, or 3.7 decades in a rate at 250 °C), and rev-vdW-DF2 by 0.30 eV (59%). A second check judged r²SCAN+rVV10's mean errors by pass marks that we fixed beforehand. Its measurements are mostly of small molecules, and its desorptions mostly of weakly bound ones, near 200 K. The 55 free-energy barriers to desorption from metals were 22% off, mostly too high, which passes, but is no better than guessing one value for all (rev-vdW-DF2 was 30% off, mostly too low, and misses). Without Au and Ag r²SCAN+rVV10's error is 32%, which would miss. The 31 on bare oxides and graphite were 18% off, which passes (rev-vdW-DF2 was 29% off, and misses). The 20 prefactors of desorption were 1.5 decades off, mostly too high, which only just passes, but is no better than guessing one value for all. The 16 free-energy barriers to a first reaction on metals were 26% off, mostly too low, which misses (rev-vdW-DF2 was 26% off, mostly too low, and misses). The 14 free-energy barriers to a layer's decomposition on metals were 51% off, mostly too high, which misses, and is no better than guessing one value for all (rev-vdW-DF2 was 50% off, and misses). The worst was four times too high, in a perfect layer that left its fragments no free site, and 3 more layers gave no value. The 10 chances that a precursor reacts at a collision were 4.2 decades off, too high in 8, which misses, and is no better than guessing one value for all (rev-vdW-DF2 was 4.0 decades off, too high in 8, and misses). About half of those references are our estimates from the dose that saturates a face, whereas the calculation is for its best site. The 12 chances that H₂ or CH₄ reacts at a collision with a metal were 1.6 decades off, too high in 12, which passes (rev-vdW-DF2 was 1.0 decades off, too high in 10, and passes). The 43 full layers' densities were 27% off, which misses. On metals the outcome was right for 42 of 43 molecules that react on heating, and 18 of 27 that leave whole, which misses. Another 5 of its slowest cases hadn't ended. No rate was checked for a precursor of Mo, Ru or Hf, on a native oxide, or for any precursor on a layer. The Si₃N₄ slab isn't in its lowest form. The values here count from the slab as it was prepared, unless they say otherwise.", "definitions": "Energies are electronic ones, in eV, with no zero-point term. A binding energy, a top and a reaction energy count from the surface and the molecule apart, and are negative where they lie lower. A reaction's top is its highest saddle, or what stands in for one, and its products may lie higher still. Its barrier is that top above the whole molecule's bound state, as it's given. No barrier was searched between that state and the gas or a path's start, so the desorption barrier is taken as the binding's size. A reaction's values are those of the site where its path was followed, and its product may lie lower at another. A table of the fastest reaction's rates takes each method's own fastest at each temperature. But on a layer each reaction's way in from the gas was followed too, and gives the top where it's the harder step. A layer's loss counts from the intact layer, with any co-reactant apart. It's that of one of the better-held molecules, so a weaker one may go sooner, and the last ones later. A method that has no value for it is given r²SCAN+rVV10's in the fates. Those and the uptakes are a freshly dosed layer's, before any co-reactant. A star marks what is bound to the surface, and ·H a molecule or ligand that has taken up a hydrogen.", "rates": {"about": "Rates are by transition-state theory, from each named method's energies on r²SCAN+rVV10's structures, with a value for each temperature. The spread is the range of the methods' logarithms. rev-vdW-DF2 and optB88-vdW are close kin, so their agreement shows little. Gases are ideal, with their translation, rigid rotation, symmetry number and spin. Calculated vibrations are r²SCAN+rVV10's harmonic ones, of the whole molecule and of the surface's light atoms that it engages. A small imaginary one counts as real, and any under 50 cm⁻¹ is raised to that. Vibrations from the clean face are r²SCAN+rVV10's harmonic ones for the same sort of state without the inhibitor, so they leave out any entropy that crowding takes. Estimated vibrations come from a rule of ours, which turns a gas's rigid motions into soft vibrations and is fitted to calculated ones, so their prefactors are only typical ones. On 919 calculated states, most of them outside that fit, it misses the free energy's thermal part by 12% on average (about 13-fold in a rate at 280 °C), and by far more with bulky ligands, so it's shifted to match a like calculated state where there is one. Every site is taken to cover 0.2 nm², to match the calculated one, to ignore its neighbours and to trap each molecule that strikes it while it's empty. Desorption follows from that by detailed balance. “At once” marks a constant over kT/h, about 10¹³ s⁻¹, where this theory fails and no spread is given. A reaction's rate is how fast an unreacted site is converted for good, if that were its only reaction. A product can fall back until its by-product leaves, or until a further step uses it up, which is assumed to take a second. Only the time that a site spends unreacted is counted, so a rate can exceed that step's. A reaction with no barrier, whose product lies below the bound molecule, is taken straight from the gas, with no wait as that molecule, so its rate is an upper limit. A layer's group that leaves as a molecule counts as lost only once it's in the gas. An H atom that splits off an arriving molecule on a metal is assumed not to return. The rate includes the wait for a molecule, so it can't exceed the collisions, and methods that all reach that limit may still differ on the barrier. Tunnelling, other conformers and a weakly bound molecule's free gliding are left out, so the spread isn't the whole error. These are single steps on an ideal face, and not rates of growth.", "celsius": [250, 400, 550], "pressures_Pa": {"precursor": 10, "inhibitor": 100, "co-reactant": 100}}, "surfaces": {"W(110)": {"is": "bare W(110)", "work_function_eV": {"r²SCAN+rVV10": 4.99}}, "Si₃N₄": {"is": "amorphous Si₃N₄ with 4.3 NH₂ and 4.3 NH per nm²", "note": "This is one patch of 1.2 nm² of one glass, whose sites differ from each other and from other patches'. Its top has tetrahedra that share an edge, which may be unusually reactive.", "slab's_band_edges_from_the_vacuum_eV": {"r²SCAN+rVV10": {"highest_filled": -4.53, "lowest_empty": -0.76}, "HSE06-D3(BJ)": {"highest_filled": -5.15, "lowest_empty": -0.75}}}}, "precursor_on_the_clean_surfaces": {"W(110)": {"cell": "1.13 nm², 64 atoms before the gas, 3×3 k-points and 510 eV", "doubts": ["Some of these results are doubtful; see the notes after them."], "whole_molecule": {"held_by": "4 bonds between its Si and the face's W, 2 bonds between its H and the face's W and 2 bonds between its I and the face's W", "shortest_distances_Å": {"its Si to the face's W": 2.47, "its H to the face's W": 1.85, "its I to the face's W": 2.98}, "its_most_stretched_bond": "Si–H, by 15%", "bader_charge_of_the_bound_molecule_e": -0.83, "binding_energy_eV": {"r²SCAN+rVV10": -3.79, "rev-vdW-DF2": -3.33, "optB88-vdW": -3.11, "spread": "0.68 eV (18%)"}, "vibrations": "calculated", "desorption": {"log10_prefactor_per_second_at_400_C": 17.3, "log10_rate_constant_per_second": {"r²SCAN+rVV10": [-18.5, -10.5, -5.5], "rev-vdW-DF2": [-14.1, -7.1, -2.7], "optB88-vdW": [-12.0, -5.4, -1.3], "spread": [6.5, 5.1, 4.2]}}}, "fastest_reaction_by_r²SCAN+rVV10_at_400_C": {"equation": "SiH₂I₂ → SiHI* + H* + I*, in which further bonds part too", "doubts": ["Some of these results are doubtful; see the notes after them."], "sort": "scission of its Si–I bond", "bader_charge_of_the_gas's_atoms_at_its_end_e": -1.44, "reaction_energy_eV": {"r²SCAN+rVV10": -5.45, "rev-vdW-DF2": -4.8, "optB88-vdW": -4.55, "spread": "0.90 eV (17%)"}, "vibrations": "calculated", "notes_on_the_results": {"doubts": ["No barrier was found on the path to its product, so its rate is an upper limit.", "Bonds other than its own changed too, and the energies include that."]}}, "notes_on_the_results": {"doubts": ["The search for poses also met a reacted state (SiH₂I₂ → SiH* + H* + I* + I*) at about -6.7 eV in r²SCAN+rVV10, below the bound molecule and every product on the surface that is given. No path to it is given, so the molecule may be held more firmly than these values and rates suggest."]}}, "Si₃N₄": {"cell": "1.16 nm², 105 atoms before the gas, 1×1 k-points and 510 eV", "doubts": ["Some of these results are doubtful; see the notes after them."], "whole_molecule": {"held_by": "1 bond between its Si and the face's N and 1 hydrogen bond between its I and the face's H", "shortest_distances_Å": {"its Si to the face's N": 1.88, "its I to the face's H": 2.7}, "its_most_stretched_bond": "Si–I, by 21%", "bader_charge_of_the_bound_molecule_e": -0.01, "binding_energy_eV": {"r²SCAN+rVV10": -1.04, "rev-vdW-DF2": -0.92, "optB88-vdW": -1.05, "HSE06-D3(BJ)": -1.35, "ωB97M-V": -1.14, "spread": "0.43 eV (41%)"}, "vibrations": "calculated", "desorption": {"log10_prefactor_per_second_at_400_C": 17.5, "log10_rate_constant_per_second": {"r²SCAN+rVV10": [9.0, 10.9, 12.1], "rev-vdW-DF2": [10.1, 11.8, 12.8], "optB88-vdW": [8.9, 10.8, 12.0], "HSE06-D3(BJ)": [6.0, 8.6, 10.2], "ωB97M-V": [8.1, 10.2, 11.5], "spread": [4.1, 3.2, 2.6]}}}, "fastest_reaction_by_r²SCAN+rVV10_at_400_C": {"equation": "N–H* + SiH₂I₂ → N–SiH₂I* + HI", "sort": "exchange of its I with the face's N–H", "lengths_at_its_top_Å": {"N–H, parting": 1.03, "Si–I, parting": 2.7, "Si–N, forming": 1.93}, "reaction_energy_with_the_by_product_in_the_gas_eV": {"r²SCAN+rVV10": -0.27, "rev-vdW-DF2": -0.25, "optB88-vdW": -0.37, "HSE06-D3(BJ)": -0.43, "ωB97M-V": -0.4, "spread": "0.18 eV (67%)"}, "desorption_barrier_of_the_by_product_eV": {"r²SCAN+rVV10": 1.24, "rev-vdW-DF2": 1.13, "optB88-vdW": 1.15, "HSE06-D3(BJ)": 1.42, "ωB97M-V": 1.12, "spread": "0.30 eV (24%)"}, "vibrations": "calculated", "log10_prefactor_per_second_at_400_C": 11.6, "notes_on_the_results": {"doubts": ["At its path's end the HI has given its proton to another atom, so its desorption energy includes its forming again."]}}, "other_reactions": [{"equation": "SiH₂I₂ → SiH₂I* + I*", "r²SCAN+rVV10": {"reaction_energy_eV": -1.03}, "notes_on_the_results": {"doubts": ["At 400 °C its product mostly falls back."]}}], "notes_on_the_results": {"doubts": ["The bound molecule has a bond far longer than in the gas (Si–I, by 21%), so it's only loosely called whole."]}}}, "inhibitor_on_the_clean_surfaces": {"W(110)": {"cell": "1.13 nm², 64 atoms before the gas, 3×3 k-points and 510 eV", "whole_molecule": {"held_by": "2 bonds between its S and the face's W", "shortest_distances_Å": {"its S to the face's W": 2.42}, "bader_charge_of_the_bound_molecule_e": -0.22, "binding_energy_eV": {"r²SCAN+rVV10": -2.16, "rev-vdW-DF2": -1.87, "optB88-vdW": -1.83, "spread": "0.33 eV (15%)"}, "vibrations": "calculated", "desorption": {"log10_prefactor_per_second_at_400_C": 18.0, "log10_rate_constant_per_second": {"r²SCAN+rVV10": [-1.8, 2.7, 5.5], "rev-vdW-DF2": [1.1, 4.9, 7.3], "optB88-vdW": [1.5, 5.2, 7.5], "spread": [3.3, 2.5, 2.0]}}}, "fastest_reaction_by_r²SCAN+rVV10_at_400_C": {"equation": "BuSH → SBu* + H*, by S–H scission", "doubts": ["Some of these results are doubtful; see the notes after them."], "sort": "scission of its S–H bond", "bader_charge_of_the_gas's_atoms_at_its_end_e": -1.09, "vibrations": "calculated", "notes_on_the_results": {"doubts": ["No barrier was found on the path to its product, so its rate is an upper limit."]}}, "other_reactions": [{"equation": "BuSH → C₄H₉* + S* + H*, in which further bonds part too", "doubts": ["Some of these results are doubtful; see the notes after them."], "notes_on_the_results": {"doubts": ["Bonds other than its own changed too, and the energies include that.", "A path with a saddle 0.62 eV lower was passed over, for its poorer product or its other stages.", "Its reaction energy is that of a lower form of the product, to which no way was calculated."]}}]}, "Si₃N₄": {"cell": "1.16 nm², 105 atoms before the gas, 1×1 k-points and 510 eV", "whole_molecule": {"held_by": "1 hydrogen bond between its H and the face's N and 1 hydrogen bond between its S and the face's H", "shortest_distances_Å": {"its H to the face's N": 2.03, "its S to the face's H": 2.5}, "bader_charge_of_the_bound_molecule_e": -0.04, "binding_energy_eV": {"r²SCAN+rVV10": -0.77, "rev-vdW-DF2": -0.71, "optB88-vdW": -0.87, "HSE06-D3(BJ)": -0.88, "ωB97M-V": -0.77, "spread": "0.17 eV (22%)"}, "vibrations": "calculated", "desorption": {"log10_prefactor_per_second_at_400_C": 17.1, "log10_rate_constant_per_second": {"r²SCAN+rVV10": [10.9, 12.3, 13.2], "rev-vdW-DF2": [11.5, 12.8, "at once"], "optB88-vdW": [9.9, 11.6, 12.6], "HSE06-D3(BJ)": [9.8, 11.5, 12.5], "ωB97M-V": [10.9, 12.3, 13.2], "spread": [1.7, 1.3, null]}}}, "fastest_reaction_by_r²SCAN+rVV10_at_400_C": {"equation": "NH₂* + BuSH → SBu* + NH₃", "sort": "condensation of its S–H with the face's N–H group", "lengths_at_its_top_Å": {"S–H, parting": 2.42, "H–N, forming": 1.02, "Si–S, forming": 2.84}, "reaction_energy_with_the_by_product_in_the_gas_eV": {"r²SCAN+rVV10": -0.19, "rev-vdW-DF2": -0.22, "optB88-vdW": -0.29, "HSE06-D3(BJ)": -0.34, "ωB97M-V": -0.2, "spread": "0.15 eV (79%)"}, "the_same_with_the_product_settled_to_a_lower_form_which_the_rates_do_not_use_eV": {"r²SCAN+rVV10": -0.32, "rev-vdW-DF2": -0.33, "optB88-vdW": -0.42, "HSE06-D3(BJ)": -0.46, "ωB97M-V": -0.36, "spread": "0.14 eV (44%)"}, "desorption_barrier_of_the_by_product_eV": {"r²SCAN+rVV10": 0.54, "rev-vdW-DF2": 0.51, "optB88-vdW": 0.57, "HSE06-D3(BJ)": 0.56, "ωB97M-V": 0.55, "spread": "0.06 eV (11%)"}, "vibrations": "calculated", "log10_prefactor_per_second_at_400_C": 11.5}, "other_reactions": [{"equation": "BuSH → SBu* + H*, by S–H scission, opening one of the face's Si–N bonds", "notes_on_the_results": {"doubts": ["At 400 °C its product mostly falls back."]}}]}}, "inhibitor_layers": {"W(110)": {"form": "a layer of C₄H₉S from BuSH, held by S–W bonds (BuSH → C₄H₉S* + ½ H₂)", "molecules_in_the_cell": 9, "molecules_per_nm2": 6.1, "height_Å": 8.1, "bonds_to_the_face": {"S–W": {"for_each_molecule": 2.9, "mean_Å": 2.48}}, "share_of_the_face_hidden_from_above": 0.99, "widest_opening_from_above_Å": 0.4, "widest_opening_with_one_missing_Å": 3.0, "energy_of_adding_the_first_eV": {"r²SCAN+rVV10": -2.84, "rev-vdW-DF2": -2.58, "optB88-vdW": -2.56, "spread": "0.28 eV (10%)"}, "loss_by_heat": {"equation": "C₄H₉S* → C₄H₉* + S*", "doubts": ["Some of these results are doubtful; see the notes after them."], "vibrations": "calculated and estimated", "notes_on_the_results": {"doubts": ["By r²SCAN+rVV10 at 400 °C its product mostly falls back, so its rate of crossing is an upper limit on its decomposing by this path.", "In C₄H₉S* → C₄H₉* + S* nothing was followed to the gas. Its products were reached by no joined path, and may still lie far above their lowest places. So the molecule may decompose nearly as fast as it crosses that top.", "Its reaction energy is that of a lower form of the product, to which no way was calculated.", "The layer is crowded, in that its weakest molecule gains 0.6 eV less than a lone one in r²SCAN+rVV10. Any one molecule's loss can relieve that, so a fast loss may only thin the layer."]}}, "loss_by_NH₃": {"equation": "C₄H₉S* + NH₃ → BuSH + NH₂*", "doubts": ["Some of these results are doubtful; see the notes after them."], "vibrations": "calculated", "notes_on_the_results": {"doubts": ["This is of NH₃'s binding. The face has rearranged under the bound molecule, in that 1 of its W–S bonds parted. The binding includes that, and no barrier to it was searched for.", "The layer is crowded, in that its weakest molecule gains 0.6 eV less than a lone one in r²SCAN+rVV10. Any one molecule's loss can relieve that, so a fast loss may only thin the layer."]}}}, "Si₃N₄": {"height_Å": 4.0, "bonds_to_the_face": {"S–Si": {"for_each_molecule": 1.0, "mean_Å": 2.16}}, "share_of_the_face_hidden_from_above": 0.75, "widest_opening_with_one_missing_Å": 5.9, "face's_protons_left_in_the_cell": {"N–H": 9}, "energy_of_adding_the_first_eV": {"r²SCAN+rVV10": -0.42, "rev-vdW-DF2": -0.42, "optB88-vdW": -0.54, "HSE06-D3(BJ)": -0.61, "ωB97M-V": -0.45, "spread": "0.19 eV (45%)"}, "notes_on_the_results": {"doubts": ["By r²SCAN+rVV10 this form wouldn't be taken up in 100 s at 100 Pa and then stay for a second, between 100 and 300 °C, so the layer may not form."]}}}, "precursor_on_a_full_layer": {"W(110)": {"note": "These take the layer as given, though r²SCAN+rVV10 doesn't show it to stay at 250 or 400 or 550 °C.", "cell": "1.48 nm², with 210 atoms in the slab and its layer, 2×2 k-points and a cutoff of 510 eV", "whole_molecule": {"held_by": "no bond or hydrogen bond, going by distances", "shortest_distances_Å": {"its Si to an inhibitor's H": 3.08}, "height_of_its_Si_above_the_undisturbed_layer's_highest_heavy_atom_Å": 2.6, "bader_charge_of_the_bound_molecule_e": 0.02, "binding_energy_eV": {"r²SCAN+rVV10": -0.31, "rev-vdW-DF2": -0.27, "optB88-vdW": -0.41, "spread": "0.14 eV (45%)"}, "vibrations": "estimated", "desorption": {"log10_rate_constant_per_second": {"r²SCAN+rVV10": ["at once", "at once", "at once"], "rev-vdW-DF2": ["at once", "at once", "at once"], "optB88-vdW": ["at once", "at once", "at once"]}}}, "other_reactions": [{"doubts": ["Its way in between the inhibitors wasn't followed all the way from the gas, and may have a higher point.", "Some of these results are doubtful; see the notes after them."], "r²SCAN+rVV10": {"reaction_energy_eV": -0.45}, "notes_on_the_results": {"doubts": ["Its top is a constrained structure, and no saddle.", "Its top is a structure with the precursor's bonds to the surface held as at the start of the learned potential's path, which was the highest point on its way in. That top, and so the barrier, are those of getting in between the inhibitors, and not of the change in bonds.", "The search moved inhibitors by up to 1.7 Å across the face, and the energies include that. No barrier to those moves was calculated, so the layer may block more than this shows.", "Other bonds changed too, or an inhibitor was pushed up, and the energies include that."]}}]}, "Si₃N₄": "It wasn't calculated, since this layer isn't shown to stay at any of these temperatures, by any of the methods."}, "precursor_on_a_layer_with_one_molecule_missing": {"W(110)": {"note": "These take the layer as given, though r²SCAN+rVV10 doesn't show it to stay at 250 or 400 or 550 °C.", "cell": "1.48 nm², with 196 atoms in the slab and its layer, 2×2 k-points and a cutoff of 510 eV", "whole_molecule": {"held_by": "no bond or hydrogen bond, going by distances", "shortest_distances_Å": {"its Si to an inhibitor's H": 2.83}, "height_of_its_Si_above_the_undisturbed_layer's_highest_heavy_atom_Å": 1.0, "bader_charge_of_the_bound_molecule_e": 0.03, "binding_energy_eV": {"r²SCAN+rVV10": -0.41, "rev-vdW-DF2": -0.38, "optB88-vdW": -0.56, "spread": "0.18 eV (44%)"}, "vibrations": "estimated", "desorption": {"log10_rate_constant_per_second": {"r²SCAN+rVV10": ["at once", "at once", "at once"], "rev-vdW-DF2": ["at once", "at once", "at once"], "optB88-vdW": [12.9, "at once", "at once"]}}}, "fastest_reaction_by_r²SCAN+rVV10_at_400_C": {"doubts": ["Some of these results are doubtful; see the notes after them."], "sort": "an attack at the S that anchors the inhibitor, with a ligand going to the face's W", "vibrations": "estimated", "log10_prefactor_per_second_at_400_C": 13.2, "notes_on_the_results": {"doubts": ["A constrained structure stands in for its transition state, so its rate is rough.", "Its top is a structure with the whole precursor held where its way in between the inhibitors was hardest in the learned potential. That top, and so the barrier, are those of getting in between the inhibitors, and not of the change in bonds.", "Its product has a I with no bond to the face or the layer. Whether that would stay wasn't calculated.", "The surface without what leaves was built afresh from the undisturbed layer, which gave a lower form than the search's own. No path to that form was searched.", "The search met a form of the layer that lies 0.20 eV below the one that it was given, and its energies count from that.", "Other bonds changed too, or an inhibitor was pushed up, and the energies include that."]}}, "other_reactions": [{"doubts": ["Some of these results are doubtful; see the notes after them."], "notes_on_the_results": {"doubts": ["Its top is a constrained structure, and no saddle.", "Its top is a structure with the whole precursor held where its way in between the inhibitors was hardest in the learned potential. That top, and so the barrier, are those of getting in between the inhibitors, and not of the change in bonds.", "Its product has a I with no bond to the face or the layer. Whether that would stay wasn't calculated.", "The search met a form of the layer that lies 0.20 eV below the one that it was given, and its energies count from that.", "The search moved inhibitors by up to 1.8 Å across the face, and the energies include that. No barrier to those moves was calculated, so the layer may block more than this shows.", "Other bonds changed too, or an inhibitor was pushed up, and the energies include that."]}}], "notes_on_the_results": {"doubts": ["The search met a form of the layer that lies 0.20 eV below the one that it was given, and its energies count from that."]}}, "Si₃N₄": "It wasn't calculated, since this layer isn't shown to stay at any of these temperatures, by any of the methods."}, "comparison": {"about": "These are calculated steps on ideal slabs, and no forecast of whether or where a film grows, even where the methods agree. A rule that we built on such steps called 22 of 50 published cases of selective deposition rightly (44%), where always saying “no selectivity” gets 25. What follows comes from the same states as the rates above. The precursor's uptake is how often an empty site gains it for at least a second. Where the bound molecule stays that long, every collision is assumed to count, less any that a calculated saddle before that state turns back. Otherwise it's the collisions times the chance of its likeliest reaction that leaves its central atom there. It has a range where a product can fall back or carry that atom off, or where the whole molecule, if it ignored its neighbours, would fill most sites but leaves within a second, as the further step that uses that state up takes a second or no time. Where r²SCAN+rVV10 has a by-product leave within that second, its calculated exit is the further step, and gives no range. By our own criterion the inhibitor stays where a lone molecule takes the layer's form within 100 s at 100 Pa, and then can't return to the gas within a second. A form that loses an H to a metal, or an acidic one to a bare metallic nitride's N or a metal's adsorbed O (whose hop to the metal is assumed), stays instead unless it's over 0.2 eV uphill in free energy, with that H adsorbed or gone as H₂ at 0.1 Pa, and always where we lack the H's energy. The layer is then taken to be complete, unless heat removes one of its molecules, or takes one over the top of a scission on a metal (other than a β hydrogen's), within a second, which may only thin it, and the precursor then has no rate. Nor has it where a form that wouldn't last crosses such a top, or loses one of two fragments other than H, sooner than it returns to the gas. Otherwise, where no form stays the surface is taken to be clean, though a few molecules may still break there, and where only another form does, whose layer wasn't calculated, the precursor has no rate. A layer is full by our own cut-off on what a further molecule gains, and a missing molecule's site is as it was before the inhibitor came. Further bonds, cross-links and reactions of a molecule's leftover ligands are left out, and only a few sorts of loss were searched. A form that has given off a by-product is assumed not to return, though on a hydroxylated oxide it might, by taking a neighbouring OH's proton.", "the_inhibitor's_fate": {"W(110)": {"r²SCAN+rVV10": ["thins or decomposes", "thins or decomposes", "thins or decomposes"], "rev-vdW-DF2": ["thins or decomposes", "thins or decomposes", "thins or decomposes"], "optB88-vdW": ["thins or decomposes", "thins or decomposes", "thins or decomposes"]}, "Si₃N₄": {"r²SCAN+rVV10": ["reacts too slowly to stay", "reacts too slowly to stay", "reacts too slowly to stay"], "rev-vdW-DF2": ["reacts too slowly to stay", "reacts too slowly to stay", "reacts too slowly to stay"], "optB88-vdW": ["reacts too slowly to stay", "reacts too slowly to stay", "reacts too slowly to stay"], "HSE06-D3(BJ)": ["reacts too slowly to stay", "reacts too slowly to stay", "reacts too slowly to stay"], "ωB97M-V": ["reacts too slowly to stay", "reacts too slowly to stay", "reacts too slowly to stay"]}}, "log10_of_the_precursor's_uptake_on_W(110)_over_that_on_Si₃N₄": {"without the inhibitor": {"r²SCAN+rVV10": [1.6, 2.5, 3.1], "rev-vdW-DF2": [2.2, 3.1, 3.5], "optB88-vdW": [1.0, 2.1, 2.7], "spread": [1.2, 1.0, 0.8]}}, "at_400_C": {"without the inhibitor": "By r²SCAN+rVV10, on W(110) the precursor binds by 3.8 eV and stays, and is assumed to be taken up at every collision, which is an upper limit, as any barrier on its way in is left out. On Si₃N₄ the precursor is taken up by reacting (N–H* + SiH₂I₂ → N–SiH₂I* + HI), at about 10^2 s⁻¹. Its calculated uptake is at least tenfold faster on W(110) by all 3 methods. It's over 1 s⁻¹ on both by all 3 methods."}}, "run_times": {"about": "Measured hours of all the calculations that this pair draws on, most of which other records share. A card is a GPU.", "programs": ["dft", "dft", "PET-MAD-S 1.6.0", "simple-dftd3 1.7"], "r²SCAN+rVV10": {"core_hours": 1432.49}, "rev-vdW-DF2": {"core_hours": 220.74}, "optB88-vdW": {"core_hours": 220.49}, "HSE06-D3(BJ)": {"core_hours": 18.06, "card_hours": 0.07}, "ωB97M-V": {"core_hours": 58.78, "card_hours": 0.13}, "searches, and other runs": {"core_hours": 600.09, "card_hours": 0.23}}}